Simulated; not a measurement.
{"formula": "GdFe2", "space_group": "Fd-3m", "property": "relaxed structure and formation energy", "method": {"name": "r²SCAN", "program": "dft", "known_error": "On magnetic metals in our tests, it missed measured formation enthalpies by 0.08 eV per atom and volumes by 2% on average. Its competing phases and elements may have used any of our builds. Put on one zero, their energies agreed within 0.13 meV per atom in nine of ten, but about one magnetic run in fifty ended in another state."}, "notes": ["A learned potential took the relaxation's first steps, and DFT finished it. No distortion of lower symmetry was looked for, except any that an order of spins or orbitals brings, so the crystal may be unstable against one.", "In our tests the cohesive energies of 22 transition metals missed by 0.4 eV per atom on average, and a compound carries its elements' errors in proportion.", "The states at the Fermi level are averaged over about 0.1 eV.", "r²SCAN puts the magnetic metals Cr, Fe and Co too low in energy beside many of their compounds, so one that has been made can seem unstable, most of all where that element is among its competing phases. In our tests, the formation energies of CoSb, Co₂P, Zr₂Co, HfCo₂, FeGe, FeSi and Cr₃Si lay about 0.1 to 0.2 eV per atom above measured ones, but those of Pt's alloys with Cr or Fe (CrPt₃, FePt, FePt₃ and Fe₃Pt) lay about as far below.", "r²SCAN can give a metal moments that are too large, or that the real one lacks, and can choose the wrong order."], "structure": {"origin_choice": 2, "cell": {"a": 7.383}, "sites": [["Gd", "8a", 0.125, 0.125, 0.125], ["Fe", "16d", 0.5, 0.5, 0.5]], "relaxed_in": "r²SCAN", "before_relaxation": {"source": "a calculated one from the Materials Project", "space_group": "Fd-3m", "origin_choice": 2, "cell": {"a": 7.38}, "sites": [["Gd", "8a", 0.125, 0.125, 0.125], ["Fe", "16d", 0.5, 0.5, 0.5]]}}, "values": {"formation_energy_eV_per_atom": 0.002, "energy_above_hull_meV_per_atom": 8, "cohesive_energy_eV_per_atom": 4.45, "band_gap_eV": 0.0, "states_at_fermi_level_per_eV_per_atom": 0.85, "unenhanced_sommerfeld_coefficient_mJ_per_K2_per_mol_of_atoms": 1.99, "density_g_per_cm3": 8.88, "volume_Å3_per_atom": 16.77, "magnetic_order": "ferrimagnetic", "kind_of_order_is_decided_in_this_method": true, "net_moment_μB_per_formula_unit": 3.36, "dimensions_of_bonding": 3, "is_polar": false, "nearest_neighbours_Å": {"Fe–Fe": 2.61, "Gd–Fe": 3.06}, "neighbours": {"Gd": "12 Fe at 3.06 Å and 4 Gd at 3.20 Å", "Fe": "6 Fe at 2.61 Å and 6 Gd at 3.06 Å [icosahedron]"}, "lowest_mixture_of_other_formulas": [{"formula": "GdFe3", "space_group": "P6_3/mmc", "share_of_atoms": 0.889, "formation_energy_eV_per_atom": -0.007, "structure_is_by_analogy": true}, {"formula": "Gd", "share_of_atoms": 0.111}], "energy_above_that_mixture_meV_per_atom": 8}, "measured": ["The measured enthalpy of formation is −0.12 eV per atom, at 298 K, by solution calorimetry, taken here to be of the form with space group Fd-3m (quoted by Konar et al., Journal of Phase Equilibria and Diffusion, 2017).", "The measured magnetic order is ferrimagnetic, from magnetisation against temperature (quoted by Hațegan, thesis, 2022).", "The measured net moment is 3.93 μB per formula unit, at 5 K, by SQUID magnetometry, on a polycrystal (Murtaza et al., Chinese Physics B, 2016).", "The measured Curie temperature is 802.5 K (quoted by Kokorina et al., arXiv:1907.09343, 2019).", "The measured bulk modulus is 104 ± 4 GPa, at room temperature, by x-ray diffraction under pressure (Reiß, thesis, 2000).", "The measured standard entropy is 38.53 J/(K·mol of atoms), at 298 K, by adiabatic calorimetry (quoted by Konar et al., Journal of Phase Equilibria and Diffusion, 2017).", "A measured enthalpy of formation is usually for about 298 K, and from the elements in their standard states. It includes zero-point motion and the heat that the compound and its elements take up from 0 K, which a calculated formation energy leaves out.", "A real order can be non-collinear, or repeat over a longer distance than any of the few arrangements that are calculated.", "A measured moment includes the orbital part, which a calculation without spin–orbit coupling leaves out.", "Measured: formation enthalpy -0.1202 eV/atom (298 K, solution calorimetry in molten Al).", "Measured: formation enthalpy -34.79 kJ/mol (298 K, solution calorimetry in molten Al).", "Measured: formation enthalpy -35 kJ/mol (at 298 K, by solution calorimetry).", "Measured: saturation moment per atom 1.2 μB (C15 Laves (MgCu2 type)).", "Measured: saturation moment per atom 1.12 μB (C15)."], "notes_on_the_results": {"notes": ["The hull is built from a list of measured and predicted phases of these elements, in the same method. Most of those were relaxed by a learned potential and then loosely by DFT, which in a few left the potential's cell as it was. Where a further search of such a phase's structure and magnetic order ended lower and lowers the hull, that result counts.", "The formation energy is relative to ferromagnetic hcp Gd and ferromagnetic bcc Fe.", "Another structure of this formula, one built by analogy with a form of TbFe₂, in space group P6_3/mmc, lies 12 meV per atom above the crystal.", "The relaxed crystal is itself among the listed phases, one from the Materials Project, and the Materials Project or the COD lists a sample in its space group."]}, "run_times": {"relaxation_and_ground_state": ["r²SCAN single point, 14 runs (spin-polarised): from 7 s (6 atoms, 5×5×5 k-mesh) to 26 s (12 atoms, 256 k-points, light settings) on 4 vCPUs (AMD EPYC), summing to 3.2 min.", "r²SCAN single point, 2 runs (12 atoms, 216 k-points, spin-polarised, light settings): 14 to 26 s each on 16 vCPUs (AMD EPYC).", "r²SCAN relaxation, 3 runs (6 atoms, spin-polarised, 5 steps): from 12 s (7×7×7 k-mesh) to 18 s (432 k-points) on 4 vCPUs (AMD EPYC), summing to 44 s.", "r²SCAN relaxation (12 atoms, 245 k-points, spin-polarised, 7 steps): 54 s on 16 vCPUs (AMD EPYC).", "r²SCAN single point (6 atoms, 432 k-points, spin-polarised, light settings): 3.1 min on 4 vCPUs (AMD EPYC).", "r²SCAN single point with band energies (6 atoms, 1,024 k-points, bands at 96 k-points, spin-polarised): 22 s on 4 vCPUs (AMD EPYC).", "Together these used 55 vCPU-minutes."]}}